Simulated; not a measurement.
{"series": "Responses to fields and strains: ZrO2 with 1 Mg on cation sites and 1 anion vacancy, in a cell of 32 formula units, as a (001) film", "what_changes": "the strain", "about": "These values are gathered from the members' own records, and the series may have further members that aren't given here. A pair of members is compared in the methods that have both. The methods disagree on it if two put it in opposite orders, each by more than any stated margin, and it's otherwise too close to tell if one is within that margin. Signs are counted likewise. A percentage is null where the mean size is within the margin. Agreement between methods doesn't show that they're right.", "quantities": [{"quantity": "the polar phase's static permittivity normal to the film", "methods_and_checks": ["DFT, for one domain at 0 K, from structures that the learned potential PET-MAD proposed. Each functional has its own relaxations. Against measurements, the static permittivity of stress-free cells in r²SCAN+rVV10 had errors of −31 to +145% (8 values) in HfO2 and its alloys and −11 to +27% (6 values) in ZrO2 and its alloys."], "members": [{"member": "-3%", "r²SCAN+rVV10": 27.9, "r²SCAN": 28.0, "PBEsol": 28.5, "LDA": 28.5}, {"member": "-2%", "r²SCAN+rVV10": 27.2, "r²SCAN": 27.6, "PBEsol": 27.9, "LDA": 27.1}, {"member": "-1%", "r²SCAN+rVV10": 27.1, "r²SCAN": 27.7, "PBEsol": 27.8, "LDA": 26.6}, {"member": "0%", "r²SCAN+rVV10": 27.4, "r²SCAN": 28.2, "PBEsol": 28.2, "LDA": 26.5}, {"member": "1%", "r²SCAN+rVV10": 28.1, "r²SCAN": 29.1, "PBEsol": 28.9, "LDA": 26.9}, {"member": "2%", "r²SCAN+rVV10": 29.1, "r²SCAN": 30.3, "PBEsol": 30.0, "LDA": 27.6}, {"member": "3%", "r²SCAN+rVV10": 30.6, "r²SCAN": 34.0, "PBEsol": 31.7, "LDA": 28.7}], "agreement": {"margin": 0.3, "all methods": {"on_each_member's_sign": {"agree": 7, "disagree": 0}, "on_each_pair's_order": {"agree": 11, "disagree": 3, "too_close_to_tell": 7}}, "r²SCAN against r²SCAN+rVV10": {"on_each_member's_sign": {"agree": 7, "disagree": 0}, "on_each_pair's_order": {"agree": 15, "disagree": 0, "too_close_to_tell": 6}, "mean_difference": 1.07, "mean_absolute_difference_as_percent_of_the_mean_size": 3.8, "mean_absolute_difference_in_changes_between_members_as_percent_of_their_mean_size": 79.3}, "PBEsol against r²SCAN+rVV10": {"on_each_member's_sign": {"agree": 7, "disagree": 0}, "on_each_pair's_order": {"agree": 16, "disagree": 0, "too_close_to_tell": 5}, "mean_difference": 0.8, "mean_absolute_difference_as_percent_of_the_mean_size": 2.8, "mean_absolute_difference_in_changes_between_members_as_percent_of_their_mean_size": 13.3}, "LDA against r²SCAN+rVV10": {"on_each_member's_sign": {"agree": 7, "disagree": 0}, "on_each_pair's_order": {"agree": 13, "disagree": 1, "too_close_to_tell": 7}, "mean_difference": -0.786, "mean_absolute_difference_as_percent_of_the_mean_size": 3.4, "mean_absolute_difference_in_changes_between_members_as_percent_of_their_mean_size": 73.3}}}, {"quantity": "the polar phase's e33, in C/m²", "methods_and_checks": ["DFT, for one domain at 0 K, from structures that the learned potential PET-MAD proposed. Each functional has its own relaxations. Signs are for an axis along the polarisation, as counted from the fluorite structure. This quantity wasn't checked against measurements in HfO2 or ZrO2."], "members": [{"member": "-3%", "r²SCAN+rVV10": -0.28, "r²SCAN": -0.05, "PBEsol": -0.23, "LDA": -0.52}, {"member": "-2%", "r²SCAN+rVV10": -0.74, "r²SCAN": -0.53, "PBEsol": -0.67, "LDA": -0.95}, {"member": "-1%", "r²SCAN+rVV10": -1.12, "r²SCAN": -0.94, "PBEsol": -1.04, "LDA": -1.3}, {"member": "0%", "r²SCAN+rVV10": -1.47, "r²SCAN": -1.31, "PBEsol": -1.38, "LDA": -1.61}, {"member": "1%", "r²SCAN+rVV10": -1.8, "r²SCAN": -1.65, "PBEsol": -1.71, "LDA": -1.9}, {"member": "2%", "r²SCAN+rVV10": -2.07, "r²SCAN": -1.95, "PBEsol": -2.0, "LDA": -2.16}, {"member": "3%", "r²SCAN+rVV10": -2.33, "r²SCAN": -2.48, "PBEsol": -2.3, "LDA": -2.41}], "agreement": {"margin": 0.015, "all methods": {"on_each_member's_sign": {"agree": 7, "disagree": 0}, "on_each_pair's_order": {"agree": 21, "disagree": 0}}, "r²SCAN against r²SCAN+rVV10": {"on_each_member's_sign": {"agree": 7, "disagree": 0}, "on_each_pair's_order": {"agree": 21, "disagree": 0}, "mean_difference": 0.129, "mean_absolute_difference_as_percent_of_the_mean_size": 12.2, "mean_absolute_difference_in_changes_between_members_as_percent_of_their_mean_size": 14.2}, "PBEsol against r²SCAN+rVV10": {"on_each_member's_sign": {"agree": 7, "disagree": 0}, "on_each_pair's_order": {"agree": 21, "disagree": 0}, "mean_difference": 0.0686, "mean_absolute_difference_as_percent_of_the_mean_size": 4.9, "mean_absolute_difference_in_changes_between_members_as_percent_of_their_mean_size": 2.8}, "LDA against r²SCAN+rVV10": {"on_each_member's_sign": {"agree": 7, "disagree": 0}, "on_each_pair's_order": {"agree": 21, "disagree": 0}, "mean_difference": -0.149, "mean_absolute_difference_as_percent_of_the_mean_size": 10.6, "mean_absolute_difference_in_changes_between_members_as_percent_of_their_mean_size": 8.4}}}, {"quantity": "the polar phase's d33 with its plane clamped, in pm/V", "methods_and_checks": ["DFT, for one domain at 0 K, from structures that the learned potential PET-MAD proposed. Each functional has its own relaxations. Signs are for an axis along the polarisation, as counted from the fluorite structure. This quantity wasn't checked against measurements in HfO2 or ZrO2."], "members": [{"member": "-3%", "r²SCAN+rVV10": -0.66, "r²SCAN": -0.11, "PBEsol": -0.57, "LDA": -1.18}, {"member": "-2%", "r²SCAN+rVV10": -1.82, "r²SCAN": -1.3, "PBEsol": -1.71, "LDA": -2.3}, {"member": "-1%", "r²SCAN+rVV10": -2.87, "r²SCAN": -2.38, "PBEsol": -2.76, "LDA": -3.3}, {"member": "0%", "r²SCAN+rVV10": -3.93, "r²SCAN": -3.5, "PBEsol": -3.83, "LDA": -4.29}, {"member": "1%", "r²SCAN+rVV10": -5.05, "r²SCAN": -4.61, "PBEsol": -4.97, "LDA": -5.36}, {"member": "2%", "r²SCAN+rVV10": -6.12, "r²SCAN": -5.78, "PBEsol": -6.15, "LDA": -6.46}, {"member": "3%", "note": "Its own record lists a doubt. The polar phase's softest strain has a modulus of 39 GPa in r²SCAN+rVV10, 10 GPa in r²SCAN, 34 GPa in PBEsol and 53 GPa in LDA, so the constants d that involve it are uncertain.", "r²SCAN+rVV10": -7.49, "r²SCAN": -17.9, "PBEsol": -7.87, "LDA": -7.62}], "agreement": {"margin": 0.05, "all methods": {"on_each_member's_sign": {"agree": 7, "disagree": 0}, "on_each_pair's_order": {"agree": 21, "disagree": 0}}, "r²SCAN against r²SCAN+rVV10": {"on_each_member's_sign": {"agree": 7, "disagree": 0}, "on_each_pair's_order": {"agree": 21, "disagree": 0}, "mean_difference": -1.09, "mean_absolute_difference_as_percent_of_the_mean_size": 47.2, "mean_absolute_difference_in_changes_between_members_as_percent_of_their_mean_size": 106.5}, "PBEsol against r²SCAN+rVV10": {"on_each_member's_sign": {"agree": 7, "disagree": 0}, "on_each_pair's_order": {"agree": 21, "disagree": 0}, "mean_difference": 0.0114, "mean_absolute_difference_as_percent_of_the_mean_size": 3.2, "mean_absolute_difference_in_changes_between_members_as_percent_of_their_mean_size": 5.7}, "LDA against r²SCAN+rVV10": {"on_each_member's_sign": {"agree": 7, "disagree": 0}, "on_each_pair's_order": {"agree": 21, "disagree": 0}, "mean_difference": -0.367, "mean_absolute_difference_as_percent_of_the_mean_size": 9.2, "mean_absolute_difference_in_changes_between_members_as_percent_of_their_mean_size": 5.1}}}, {"quantity": "the monoclinic phase's static permittivity normal to the film, with its long axis (when stress-free) along the film's normal and its twofold axis in the film's plane", "methods_and_checks": ["DFT, for one domain at 0 K, from structures that the learned potential PET-MAD proposed. Each functional has its own relaxations. Against measurements, the static permittivity of stress-free cells in r²SCAN+rVV10 had errors of −31 to +145% (8 values) in HfO2 and its alloys and −11 to +27% (6 values) in ZrO2 and its alloys."], "members": [{"member": "-3%", "r²SCAN+rVV10": 15.7, "r²SCAN": 15.9, "PBEsol": 16.3, "LDA": 15.5}, {"member": "-2%", "r²SCAN+rVV10": 15.8, "r²SCAN": 16.1, "PBEsol": 16.4, "LDA": 15.6}, {"member": "-1%", "r²SCAN+rVV10": 16.0, "r²SCAN": 16.4, "PBEsol": 16.6, "LDA": 15.7}, {"member": "0%", "r²SCAN+rVV10": 16.3, "r²SCAN": 16.7, "PBEsol": 16.9, "LDA": 15.9}, {"member": "1%", "r²SCAN+rVV10": 16.6, "r²SCAN": 17.1, "PBEsol": 17.3, "LDA": 16.2}], "agreement": {"margin": 0.2, "all methods": {"on_each_member's_sign": {"agree": 5, "disagree": 0}, "on_each_pair's_order": {"agree": 6, "disagree": 0, "too_close_to_tell": 4}}, "r²SCAN against r²SCAN+rVV10": {"on_each_member's_sign": {"agree": 5, "disagree": 0}, "on_each_pair's_order": {"agree": 8, "disagree": 0, "too_close_to_tell": 2}, "mean_difference": 0.36, "mean_absolute_difference_as_percent_of_the_mean_size": 2.2, "mean_absolute_difference_in_changes_between_members_as_percent_of_their_mean_size": 30.4}, "PBEsol against r²SCAN+rVV10": {"on_each_member's_sign": {"agree": 5, "disagree": 0}, "on_each_pair's_order": {"agree": 8, "disagree": 0, "too_close_to_tell": 2}, "mean_difference": 0.62, "mean_absolute_difference_as_percent_of_the_mean_size": 3.9, "mean_absolute_difference_in_changes_between_members_as_percent_of_their_mean_size": 8.7}, "LDA against r²SCAN+rVV10": {"on_each_member's_sign": {"agree": 5, "disagree": 0}, "on_each_pair's_order": {"agree": 6, "disagree": 0, "too_close_to_tell": 4}, "mean_difference": -0.3, "mean_absolute_difference_as_percent_of_the_mean_size": 1.9, "mean_absolute_difference_in_changes_between_members_as_percent_of_their_mean_size": 26.1}}}, {"quantity": "the tetragonal phase's static permittivity normal to the film, with its fourfold axis in the film's plane", "methods_and_checks": ["DFT, for one domain at 0 K, from structures that the learned potential PET-MAD proposed. Each functional has its own relaxations. Against measurements, the static permittivity of stress-free cells in r²SCAN+rVV10 had errors of −31 to +145% (8 values) in HfO2 and its alloys and −11 to +27% (6 values) in ZrO2 and its alloys."], "members": [{"member": "-2%", "r²SCAN+rVV10": 50.0, "r²SCAN": 57.5, "PBEsol": 53.7, "LDA": 43.1}, {"member": "-1%", "r²SCAN+rVV10": 57.9, "r²SCAN": 68.0, "PBEsol": 63.2, "LDA": 48.9}, {"member": "0%", "r²SCAN+rVV10": 69.0, "r²SCAN": 83.0, "PBEsol": 77.8, "LDA": 57.2}], "agreement": {"margin": 0.6, "all methods": {"on_each_member's_sign": {"agree": 3, "disagree": 0}, "on_each_pair's_order": {"agree": 3, "disagree": 0}}, "r²SCAN against r²SCAN+rVV10": {"on_each_member's_sign": {"agree": 3, "disagree": 0}, "on_each_pair's_order": {"agree": 3, "disagree": 0}, "mean_difference": 10.5, "mean_absolute_difference_as_percent_of_the_mean_size": 17.9, "mean_absolute_difference_in_changes_between_members_as_percent_of_their_mean_size": 34.2}, "PBEsol against r²SCAN+rVV10": {"on_each_member's_sign": {"agree": 3, "disagree": 0}, "on_each_pair's_order": {"agree": 3, "disagree": 0}, "mean_difference": 5.93, "mean_absolute_difference_as_percent_of_the_mean_size": 10.1, "mean_absolute_difference_in_changes_between_members_as_percent_of_their_mean_size": 26.8}, "LDA against r²SCAN+rVV10": {"on_each_member's_sign": {"agree": 3, "disagree": 0}, "on_each_pair's_order": {"agree": 3, "disagree": 0}, "mean_difference": -9.23, "mean_absolute_difference_as_percent_of_the_mean_size": 15.7, "mean_absolute_difference_in_changes_between_members_as_percent_of_their_mean_size": 25.8}}}, {"quantity": "the monoclinic phase's static permittivity normal to the film, with its long axis (when stress-free) in the film's plane and its twofold axis in the film's plane", "methods_and_checks": ["DFT, for one domain at 0 K, from structures that the learned potential PET-MAD proposed. Each functional has its own relaxations. Against measurements, the static permittivity of stress-free cells in r²SCAN+rVV10 had errors of −31 to +145% (8 values) in HfO2 and its alloys and −11 to +27% (6 values) in ZrO2 and its alloys."], "members": [{"member": "2%", "r²SCAN+rVV10": 21.3, "r²SCAN": 21.8, "PBEsol": 22.3, "LDA": 21.0}, {"member": "3%", "r²SCAN+rVV10": 21.3, "r²SCAN": 21.8, "PBEsol": 22.3, "LDA": 21.1}], "agreement": {"margin": 0.2, "all methods": {"on_each_member's_sign": {"agree": 2, "disagree": 0}, "on_each_pair's_order": {"agree": 0, "disagree": 0, "too_close_to_tell": 1}}, "r²SCAN against r²SCAN+rVV10": {"on_each_member's_sign": {"agree": 2, "disagree": 0}, "on_each_pair's_order": {"agree": 0, "disagree": 0, "too_close_to_tell": 1}, "mean_difference": 0.5, "mean_absolute_difference_as_percent_of_the_mean_size": 2.3, "mean_absolute_difference_in_changes_between_members_as_percent_of_their_mean_size": null}, "PBEsol against r²SCAN+rVV10": {"on_each_member's_sign": {"agree": 2, "disagree": 0}, "on_each_pair's_order": {"agree": 0, "disagree": 0, "too_close_to_tell": 1}, "mean_difference": 1.0, "mean_absolute_difference_as_percent_of_the_mean_size": 4.7, "mean_absolute_difference_in_changes_between_members_as_percent_of_their_mean_size": null}, "LDA against r²SCAN+rVV10": {"on_each_member's_sign": {"agree": 2, "disagree": 0}, "on_each_pair's_order": {"agree": 0, "disagree": 0, "too_close_to_tell": 1}, "mean_difference": -0.25, "mean_absolute_difference_as_percent_of_the_mean_size": 1.2, "mean_absolute_difference_in_changes_between_members_as_percent_of_their_mean_size": null}}}]}